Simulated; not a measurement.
{"formula": "La6SbSe2S3", "space_group": "C2/m", "property": "Mössbauer parameters", "of": {"nucleus": "121Sb"}, "method": {"name": "r²SCAN+rVV10", "program": "dft", "known_error": "In our tests its isomer shifts missed 16 measured ones by 0.5 mm/s on average, and its quadrupole couplings missed 83 measured ones of various elements, three of them Sb's, by 10% in the median."}, "notes": ["The parameters are for atoms at rest. Velocities are for the γ ray of 37.13 keV. The coupling is eQVzz, for the ground level's tabulated quadrupole moment Q of −543 mb (Stone, IAEA, INDC(NDS)-0833, 2021).", "The isomer shift is against InSb, from the density at the nucleus by a straight line that is fitted to the measured shifts of 16 sites. In our tests that line put InSb itself at +0.47 mm/s, and not at zero. How well it ranks similar crystals hasn't been tested.", "Spin–orbit coupling is left out, which can move the gradients at and beside Sb. In our tests it moved some heavy elements' by next to nothing, and Bi's in Bi₂Se₃ by over half.", "Where the asymmetry is near 1, the signs and Vzz's axis say little."], "caution": "Some of these results are doubtful; see the notes after them.", "values": {"sites": {"Sb": {"isomer_shift_mm_per_s": 1.15, "quadrupole_coupling_mm_per_s": 0.52, "Vzz_1e21_V_per_m2": -1.18, "asymmetry": 0.84, "Vzz_axis": "at 54° to its shortest bond (to La)"}}}, "structure": {"cell": {"a": 18.7, "b": 4.275, "c": 8.576, "beta": 103.83}, "sites": [["La", "4i", 0.1622, 0, 0.5921], ["La", "4i", 0.1733, 0, 0.0741], ["La", "4i", 0.4972, 0, 0.2672], ["Sb", "2a", 0, 0, 0], ["Se", "4i", 0.3312, 0, 0.6645], ["S", "2c", 0, 0, 0.5], ["S", "4i", 0.3349, 0, 0.1699]], "relaxed_in": "r²SCAN+rVV10", "starting_structure": "a calculated one from the Alexandria database"}, "ground_state": {"method": "r²SCAN+rVV10", "program": "dft", "energy_above_hull_meV_per_atom": 22, "magnetic_order": "none"}, "notes_on_the_results": {"notes": ["At Sb, a coarser mesh of k-points changes the quadrupole coupling by 0.05 mm/s.", "By Löwdin's projections, Sb's valence shell holds 1.49 s and 3.85 p electrons, of which the p orbital along the axis of Vzz holds 1.28 electrons, and the two across it 1.28 each on average. These counts move charge from anions to cations, so they compare only between sites with like neighbours, and to about 0.03 electron. In our tests an imbalance of under 0.2 electron followed the gradient poorly. In a few test crystals an s electron was worth about −19 mm/s of shift, and a p electron +1."]}, "run_times": {"this_property": ["r²SCAN+rVV10 single point with electric field gradients, 2 runs (12 atoms): 19 s (288 k-points) and 30 s (600 k-points) on 16 vCPUs (AMD EPYC).", "r²SCAN+rVV10 single point (12 atoms, 288 k-points): 28 s on 16 vCPUs (AMD EPYC).", "Together these used 21 vCPU-minutes."]}}